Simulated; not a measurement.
{"formula": "Mo6Fe3RhN2", "space_group": "P2_1", "property": "plasma frequency and Fermi velocity", "method": {"name": "r²SCAN", "program": "The DFT code and BoltzTraP2 26.3.1", "known_error": "In our tests on 28 metals, its plasma frequencies missed the measured ones by 13% in the median and were mostly too high, most of all in the magnets Fe and FeSn, at 1.7 and 2.6 times the measured."}, "notes": ["BoltzTraP2 interpolated the bands from 1386 irreducible k-points. The sums over the Fermi surface are at 300 K, without spin–orbit coupling. The plasma frequency is Drude's, unscreened. All electrons are taken to have one mean free path λ, which isn't calculated. Correlations that make electrons heavier are left out.", "These are the figures of the magnetic order that is given, and can change much with that order.", "The remaining notes are on the crystal's structure and ground state.", "r²SCAN can give a metal moments that are too large, or that the real one lacks, and can choose the wrong order."], "values": {"plasma_frequency_eV": 1.61, "rms_fermi_velocity_1e5_m_per_s": 1.35, "resistivity_times_mean_free_path_1e-16_ohm_m2": 27.8, "lowest_plasma_frequency_eV": 1.55, "highest_plasma_frequency_eV": 1.68, "resistivity_times_mean_free_path_along_best_axis_1e-16_ohm_m2": 25.8, "resistivity_times_mean_free_path_along_worst_axis_1e-16_ohm_m2": 30.5, "spin_polarisation_of_current_percent": 14}, "structure": {"cell": {"a": 6.734, "b": 6.724, "c": 6.723, "beta": 89.45}, "sites": [["Mo", "2a", 0.0487, 0, 0.4581], ["Mo", "2a", 0.1299, 0.6727, 0.1992], ["Mo", "2a", 0.2075, 0.4248, 0.8695], ["Mo", "2a", 0.2929, 0.3288, 0.3784], ["Mo", "2a", 0.3824, 0.0847, 0.7036], ["Mo", "2a", 0.4531, 0.7499, 0.9519], ["Fe", "2a", 0.0745, 0.8068, 0.8148], ["Fe", "2a", 0.3191, 0.6979, 0.566], ["Fe", "2a", 0.4337, 0.948, 0.3218], ["Rh", "2a", 0.1832, 0.0614, 0.0668], ["N", "2a", 0.1232, 0.2478, 0.6295], ["N", "2a", 0.374, 0.4973, 0.1221]], "relaxed_in": "r²SCAN", "starting_structure": "a calculated one from the Materials Project"}, "ground_state": {"method": "r²SCAN", "program": "dft", "energy_above_hull_meV_per_atom": 42, "magnetic_order": "ferromagnetic"}, "notes_on_the_results": {"notes": ["The plasma frequency is 1.68 eV along b, 1.60 at 14° from c and 1.55 at 14° from the normal to the bc plane, with a root mean square of 1.61.", "The resistivity times λ is 25.8 × 10⁻¹⁶ Ω m² along b, 27.6 at 7° from the normal to the ab plane and 30.5 at 7° from a, with a harmonic mean of 27.8.", "The mean plasma frequency is 1.22 eV for the majority spin and 1.05 eV for the minority spin, which add in squares. In these sums the two spins have 0.29 and 0.40 states per eV and atom, with root-mean-square velocities of 1.58 and 1.15 × 10⁵ m/s. With one relaxation time, the current's spin polarisation is 14%, in favour of the majority spin."]}, "run_times": {"this_property": ["r²SCAN single point with band energies, 16 runs (24 atoms, 288 k-points, spin-polarised): from 1.8 min (bands at 200 k-points) to 8.7 min (bands at 160 k-points) on 16 vCPUs, summing to 52 min.", "BoltzTraP2, band interpolation and Boltzmann transport, 4 runs (24 atoms, 23 bands): from 4 s (78 irreducible k-points) to 12 s (1,386 irreducible k-points) on 4 vCPUs (Intel Xeon), summing to 25 s.", "Together these used 14 vCPU-hours."]}}